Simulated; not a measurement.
{"formula": "Mn2Co2Ir2AlSi", "space_group": "P-4m2", "property": "plasma frequency and Fermi velocity", "method": {"name": "r²SCAN", "program": "The DFT code and BoltzTraP2 26.3.1", "known_error": "In our tests on 28 metals, its plasma frequencies missed the measured ones by 13% in the median and were mostly too high, most of all in the magnets Fe and FeSn, at 1.7 and 2.6 times the measured."}, "notes": ["BoltzTraP2 interpolated the bands from 468 irreducible k-points. The sums over the Fermi surface are at 300 K, without spin–orbit coupling. The plasma frequency is Drude's, unscreened. All electrons are taken to have one mean free path λ, which isn't calculated. Correlations that make electrons heavier are left out.", "These are the figures of the magnetic order that is given, and can change much with that order.", "The remaining notes are on the crystal's structure and ground state.", "r²SCAN puts the magnetic metals Cr, Fe and Co too low in energy beside many of their compounds, so one that has been made can seem unstable, most of all where that element is among its competing phases.", "r²SCAN can give a metal moments that are too large, or that the real one lacks, and can choose the wrong order."], "structure": {"cell": {"a": 4.133, "c": 5.864}, "sites": [["Mn", "1a", 0, 0, 0], ["Mn", "1c", 0.5, 0.5, 0.5], ["Co", "2g", 0, 0.5, 0.2555], ["Ir", "2g", 0, 0.5, 0.7413], ["Al", "1b", 0.5, 0.5, 0], ["Si", "1d", 0, 0, 0.5]], "relaxed_in": "r²SCAN", "starting_structure": "a calculated one from the Open Quantum Materials Database"}, "values": {"plasma_frequency_eV": 3.25, "rms_fermi_velocity_1e5_m_per_s": 3.9, "resistivity_times_mean_free_path_1e-16_ohm_m2": 19.9, "lowest_plasma_frequency_eV": 3.24, "highest_plasma_frequency_eV": 3.27, "resistivity_times_mean_free_path_along_best_axis_1e-16_ohm_m2": 19.7, "resistivity_times_mean_free_path_along_worst_axis_1e-16_ohm_m2": 20.4, "spin_polarisation_of_current_percent": 89}, "ground_state": {"method": "r²SCAN", "program": "dft", "energy_above_hull_meV_per_atom": 37, "magnetic_order": "ferromagnetic"}, "notes_on_the_results": {"notes": ["The plasma frequency is 3.24 eV in the ab plane and 3.27 along c, with a root mean square of 3.25.", "The resistivity times λ is 19.7 × 10⁻¹⁶ Ω m² in the ab plane and 20.4 along c, with a harmonic mean of 19.9.", "The mean plasma frequency is 3.16 eV for the majority spin and 0.75 eV for the minority spin, which add in squares. In these sums the two spins have 0.30 and 0.04 states per eV and atom, with root-mean-square velocities of 4.02 and 2.71 × 10⁵ m/s. With one relaxation time, the current's spin polarisation is 89%, in favour of the majority spin."]}, "run_times": {"this_property": ["r²SCAN single point with band energies, 5 runs (8 atoms, 864 k-points, spin-polarised): from 15 s (bands at 84 k-points) to 29 s (bands at 320 k-points) on 16 vCPUs (AMD EPYC), summing to 1.9 min.", "BoltzTraP2, band interpolation and Boltzmann transport, 3 runs (8 atoms, 12 bands): from 9 s (84 irreducible k-points) to 10 s (189 irreducible k-points) on 4 vCPUs (AMD EPYC), summing to 28 s.", "Together these used 32 vCPU-minutes."]}}